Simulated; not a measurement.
{"formula": "C13H16S5", "space_group": "P2_1", "property": "effective masses", "method": {"name": "r²SCAN+rVV10 without spin–orbit coupling or phonons, as the bare bands' conductivity masses, averaged over each edge's carriers at 300 K", "program": "The DFT code and BoltzTraP2 26.3.1"}, "notes": ["A carrier's mass is the harmonic mean over directions.", "The distance to the next band is the least at one k-point, among the states within 0.1 eV of the edge.", "Values are capped at 50 mₑ. A heavier mass is only rough, and the interpolation's noise can make it far too light.", "Coordinates of k are in the reciprocal axes of the conventional cell.", "The remaining notes are on the crystal's structure and ground state.", "In a crystal of molecules, the gap in r²SCAN+rVV10 was typically 35 to 45% narrower than by G₀W₀ in our tests."], "structure": {"cell": {"a": 7.112, "b": 9.367, "c": 11.226, "beta": 106.26}, "sites": [["C", "2a", 0.0601, 0, 0.2399], ["C", "2a", 0.0736, 0.0147, 0.3779], ["C", "2a", 0.0961, 0.3925, 0.825], ["C", "2a", 0.1567, 0.2698, 0.1535], ["C", "2a", 0.1603, 0.8905, 0.5864], ["C", "2a", 0.2018, 0.8942, 0.4601], ["C", "2a", 0.2052, 0.7402, 0.4177], ["C", "2a", 0.2385, 0.1205, 0.4418], ["C", "2a", 0.2623, 0.9594, 0.2233], ["C", "2a", 0.307, 0.2126, 0.1161], ["C", "2a", 0.3786, 0.9918, 0.4596], ["C", "2a", 0.395, 0.482, 0.1538], ["C", "2a", 0.4393, 0.9759, 0.3398], ["H", "2a", 0.0121, 0.8507, 0.5763], ["H", "2a", 0.0727, 0.5314, 0.6105], ["H", "2a", 0.0648, 0.6873, 0.4085], ["H", "2a", 0.0721, 0.2899, 0.7773], ["H", "2a", 0.0915, 0.3762, 0.9204], ["H", "2a", 0.1749, 0.9939, 0.6326], ["H", "2a", 0.2222, 0.1625, 0.5287], ["H", "2a", 0.2428, 0.4298, 0.8271], ["H", "2a", 0.2439, 0.7264, 0.3312], ["H", "2a", 0.2517, 0.8466, 0.1971], ["H", "2a", 0.2611, 0.8171, 0.6484], ["H", "2a", 0.2672, 0.2089, 0.386], ["H", "2a", 0.3151, 0.6823, 0.489], ["H", "2a", 0.466, 0.3828, 0.6565], ["H", "2a", 0.5057, 0.9885, 0.5415], ["H", "2a", 0.4748, 0.5701, 0.67], ["S", "2a", 0.0446, 0.6718, 0.8384], ["S", "2a", 0.1767, 0.4509, 0.1897], ["S", "2a", 0.3146, 0.032, 0.0838], ["S", "2a", 0.4925, 0.3292, 0.109], ["S", "2a", 0.4977, 0.1402, 0.837]], "relaxed_in": "r²SCAN+rVV10", "starting_structure": "a measured one from the Crystallography Open Database"}, "values": {"electron_mass_mₑ": 4.2, "electron_masses_by_direction_mₑ": {"along b": 1.4, "at 12° from c": "over 50", "at 12° from the normal to the bc plane": "over 50"}, "electron_density_of_states_mass_mₑ": 6.6, "effective_density_of_conduction_states_at_300_K_per_cm3": 4.3e+20, "conduction_bottom_at": "zone-boundary point k = (0.5, 0, 0)", "distance_to_the_next_conduction_band_eV": 0.27, "hole_mass_mₑ": 8.6, "hole_masses_by_direction_mₑ": {"along b": 5.0, "at 6° from c": 8.4, "at 6° from the normal to the bc plane": 38}, "hole_density_of_states_mass_mₑ": 7.9, "effective_density_of_valence_states_at_300_K_per_cm3": 5.5e+20, "valence_top_at": "near k = (0.25, 0, −0.51)", "distance_to_the_next_valence_band_eV": 0.0}, "ground_state": {"method": "r²SCAN+rVV10", "program": "dft", "energy_above_hull_meV_per_atom": 154, "magnetic_order": "none"}, "notes_on_the_results": {"notes": ["Electrons, whose edge lies at the zone-boundary point k = (0.5, 0, 0): 1.42 mₑ along b, 78 at 12° from c and 290 at 12° from the normal to the bc plane, with a harmonic mean of 4.15. Their density-of-states mass, with all bands and valleys, is 6.64 mₑ. At the edge's own wavevector, the next band lies 0.45 eV higher. Among the states within 0.1 eV of the edge, that vertical distance falls to about 0.27 eV."], "on_the_method": {"known_error": "We have no test on crystals of molecules or on bands as narrow as its electrons' and holes', whose masses depend strongly on the functional, and whose real carriers often hop as small polarons."}}, "run_times": {"this_property": ["r²SCAN+rVV10 single point with band energies, 6 runs (68 atoms, 16 k-points): from 12 s (bands at 2 k-points) to 3.6 min (bands at 320 k-points) on 16 vCPUs, summing to 12 min.", "BoltzTraP2, band interpolation and Boltzmann transport (68 atoms, 6 bands, 430 irreducible k-points): 4 s on 4 vCPUs (AMD EPYC).", "Together these used 3.1 vCPU-hours."]}}